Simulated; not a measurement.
{"formula": "NbVB2", "space_group": "Amm2", "property": "relaxed structure and formation energy", "method": {"name": "r²SCAN", "program": "dft", "known_error": "On alloys and other crystals with few anions or none in our tests, it missed measured formation enthalpies by 0.05 eV per atom and volumes by 1.5% on average. Its competing phases and elements may have used any of our builds. Put on one zero, their energies agreed within 0.13 meV per atom in nine of ten, but about one magnetic run in fifty ended in another state."}, "notes": ["A learned potential took the relaxation's first steps, and DFT finished it. No distortion of lower symmetry was looked for, except any that an order of spins or orbitals brings, so the crystal may be unstable against one.", "The hull is built from a list of measured and predicted phases of these elements, in the same method. Most of those were relaxed by a learned potential and then loosely by DFT, which in a few left the potential's cell as it was.", "In our tests the cohesive energies of 22 transition metals missed by 0.4 eV per atom on average, and a compound carries its elements' errors in proportion.", "The states at the Fermi level are averaged over about 0.1 eV.", "A label such as B1 counts that element's sites, in the structure's order.", "The formation energy is relative to bcc Nb, bcc V and α-rhombohedral B.", "Our list of phases has no other structure of this formula, so none was compared."], "values": {"formation_energy_eV_per_atom": -0.833, "energy_above_hull_meV_per_atom": 51, "cohesive_energy_eV_per_atom": 6.7, "band_gap_eV": 0.0, "states_at_fermi_level_per_eV_per_atom": 0.27, "unenhanced_sommerfeld_coefficient_mJ_per_K2_per_mol_of_atoms": 0.64, "density_g_per_cm3": 6.69, "volume_Å3_per_atom": 10.26, "magnetic_order": "none", "dimensions_of_bonding": 3, "is_polar": true, "nearest_neighbours_Å": {"B–B": 1.82, "V–B": 2.29, "Nb–B": 2.35}, "neighbours": {"Nb": "7 B (4 at 2.35, 2 at 2.40 and 1 at 2.42 Å), 6 V (4 at 2.82 and 2 at 2.90 Å) and 4 Nb (2 at 3.07 and 2 at 3.18 Å)", "V": "7 B (2 at 2.29, 4 at 2.31 and 1 at 2.56 Å), 6 Nb (4 at 2.82 and 2 at 2.90 Å) and 4 V (2 at 3.07 and 2 at 3.18 Å)", "B1": "2 B at 1.82 Å (115° apart), 4 V at 2.31 Å and 3 Nb (2 at 2.40 and 1 at 2.42 Å)", "B2": "2 B at 1.82 Å (115° apart), 3 V (2 at 2.29 and 1 at 2.56 Å) and 4 Nb at 2.35 Å"}, "lowest_mixture_of_other_formulas": [{"formula": "NbB", "space_group": "Cmcm", "share_of_atoms": 0.5, "formation_energy_eV_per_atom": -0.851, "structure_is_from": "the Materials Project"}, {"formula": "VB", "space_group": "Cmcm", "share_of_atoms": 0.5, "formation_energy_eV_per_atom": -0.917, "structure_is_from": "the Materials Project"}], "energy_above_that_mixture_meV_per_atom": 51}, "structure": {"cell": {"a": 3.066, "b": 3.178, "c": 8.426}, "sites": [["Nb", "2a", 0, 0, 0], ["V", "2b", 0.5, 0, 0.2919], ["B", "2a", 0, 0, 0.7129], ["B", "2b", 0.5, 0, 0.596]], "relaxed_in": "r²SCAN", "before_relaxation": {"source": "a calculated one from the Alexandria database", "space_group": "Amm2", "cell": {"a": 3.076, "b": 3.195, "c": 8.463}, "sites": [["Nb", "2a", 0, 0, 0], ["V", "2b", 0.5, 0, 0.2912], ["B", "2a", 0, 0, 0.7122], ["B", "2b", 0.5, 0, 0.5965]]}}, "notes_on_the_results": {"notes": ["No lower state came from starting with parallel or opposed spins.", "Its electrons could fill whole bands, but these overlap the next by at least 1.24 eV."]}, "run_times": {"relaxation_and_ground_state": ["The learned potential PET-OMat, first guess at the structure, which DFT may not use (4 atoms): 11 s on 4 vCPUs (Intel Xeon).", "r²SCAN single point, 9 runs: from 6 s (4 atoms, 200 k-points, spin-polarised) to 17 s (8 atoms, 432 k-points, spin-polarised, light settings) on 4 vCPUs (AMD EPYC), summing to 90 s.", "r²SCAN single point, 2 runs (8 atoms, spin-polarised, light settings): 8 s (486 k-points) and 8 s (480 k-points) on 16 vCPUs (AMD EPYC).", "r²SCAN relaxation (4 atoms, 864 k-points, 6 steps): 13 s on 4 vCPUs (AMD EPYC).", "r²SCAN relaxation (4 atoms, 5,400 k-points, 7 steps): 17 s on 16 vCPUs (AMD EPYC).", "r²SCAN single point with band energies (4 atoms, 1,056 k-points, bands at 775 k-points): 15 s on 4 vCPUs (AMD EPYC).", "Together these used 17 vCPU-minutes."]}}